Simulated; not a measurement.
{"formula": "BaAg2SnSe4", "space_group": "Ama2", "property": "orbital make-up of the electronic states", "method": {"name": "r²SCAN+rVV10, with Löwdin's projections of the states", "program": "our DFT code", "known_error": "In our tests on 61 crystals, our DFT code and VASP agreed within 0.05 eV on a centre and 1 point on a share nine times in ten, but another choice of orbitals often changes a share by 10 to 60% of itself, and typically moves a centre by 0.1 eV, or by 0.3 for an early metal's d and 0.7 for a metal's p."}, "notes": ["Our DFT code projects the states on free atoms' orbitals, made orthogonal by Löwdin's method, and our own script averages over energy, so counts and shares are approximate.", "A shell's centre is the mean energy of the middle 80% of its filled states, over all its element's atoms, and its marks are the means around their 10% and 90% points. Its count includes its share of the bonds, so a formally empty shell has one too.", "Energies are from the valence-band top, and states are counted down to −12 eV, or −17 for Ba 5p, Sn 5s, Sn 5p and Se 4p. A shell may have gaps between its marks, so its centre is a mean and needn't be a level. Weight in a distant band can pull a mark far out, and the centre too.", "The shares of the highest filled and the lowest empty state are means over any states that are degenerate with them. Those within 0.3 eV can differ, since a flatter band nearby can outweigh that state.", "The empty d shell of Ba is projected on for the shares, and not for the counts.", "The d shell of Ba is wide enough to take in part of the neighbours' states, so its weight in the filled states can be too high.", "These states are calculated without spin–orbit coupling, which would split Ba 5p, Se 4p and Sn 5p.", "The remaining notes are on the crystal's structure and ground state.", "r²SCAN+rVV10 puts Cu's and Ag's filled d levels too high, so such a compound's gap is typically 0.6 to 1.1 eV too narrow, and can close."], "caution": "Some of these results are doubtful; see the notes after them.", "structure": {"cell": {"a": 11.717, "b": 11.24, "c": 6.947}, "sites": [["Ag", "8c", 0.1302, 0.2054, 0], ["Ba", "4a", 0, 0, 0.4171], ["Sn", "4b", 0.25, 0.355, 0.5006], ["Se", "4b", 0.25, 0.0475, 0.1976], ["Se", "4b", 0.25, 0.4063, 0.1479], ["Se", "8c", 0.0767, 0.2493, 0.6412]], "relaxed_in": "r²SCAN+rVV10", "starting_structure": "a calculated one from the Open Quantum Materials Database"}, "values": {"filled_shells": {"Ag 4d": {"electrons_per_atom": 9.8, "centre_eV": -3.55, "lower_mark_eV": -4.6, "upper_mark_eV": -1.8}, "Ba 5p": {"electrons_per_atom": 6.0, "centre_eV": -12.97, "lower_mark_eV": -13.6, "upper_mark_eV": -12.3}, "Sn 5s": {"electrons_per_atom": 1.3, "centre_eV": -8.28, "lower_mark_eV": -13.7, "upper_mark_eV": -5.5}, "Sn 5p": {"electrons_per_atom": 2.1, "centre_eV": null, "lower_mark_eV": null, "upper_mark_eV": -2.0}, "Se 4p": {"electrons_per_atom": 4.8, "centre_eV": -2.54, "lower_mark_eV": -5.1, "upper_mark_eV": -0.7}}, "shares_within_0.3_eV_of_the_valence_band_top_percent": {"Se 4p": 66, "Ag 4d": 27, "Ba 5d": 3, "Sn 5p": 1, "the rest": 3}, "shares_within_0.3_eV_of_the_conduction_band_bottom_percent": {"Se 4p": 36, "Sn 5s": 16, "Ag 4d": 1, "Ba 5d": 1, "the rest": 47}, "shares_of_the_highest_filled_state_percent": {"Se 4p": 67, "Ag 4d": 28, "Sn 5p": 2, "Ba 5d": 1, "the rest": 2}, "shares_of_the_lowest_empty_state_percent": {"Se 4p": 28, "Sn 5s": 15, "the rest": 57}}, "ground_state": {"method": "r²SCAN+rVV10", "program": "our DFT code", "energy_above_hull_meV_per_atom": 12, "magnetic_order": "none"}, "notes_on_the_results": {"notes": ["Part of Sn 5p lies far down, among the s bands, which pull its lower mark down to −13.0 eV, and can pull its centre too, which comes out at −5.35 eV, so neither is given as a value.", "The highest energy at which Ba 5p holds most of the states is −12.98 eV, with no empty range between that and the next filled states.", "The rest of the states lies in shells that aren't named, such as most elements' outer s, or in no orbital, as between the atoms. At the conduction-band bottom it is so large that the named shells are a poor description. Most metals' empty p shells aren't projected on, so their neighbours' counts and shares take in part of that weight.", "The remaining notes are on the crystal's structure and ground state.", "The crystal lies 12 meV per atom above another structure of this formula, a measured one (COD 4000566) in space group I222."]}, "run_times": {"this_property": ["Our DFT code, r²SCAN+rVV10 single point with density of states, 2 runs (16 atoms, 75 k-points, 500-point k-mesh for the density of states): 83 to 93 s each on 16 vCPUs (AMD EPYC).", "Of these, the runs added for the analysis of the shells (methods run: r²SCAN+rVV10) used 22 vCPU-minutes.", "Of these, the runs added for the analysis of the band edges (methods run: r²SCAN+rVV10) used 25 vCPU-minutes.", "A calculation may also rest on runs that weren't added for it."]}}